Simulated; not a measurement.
{"material": "amorphous Si₆₇Zr₁₇Al₉Mg₇ oxynitride with 28% N", "nominal_atomic_percent": {"Al": 3.39, "Mg": 2.64, "N": 17.45, "O": 44.87, "Si": 25.25, "Zr": 6.41}, "how_its_cells_were_made": "The learned potential PET-MAD-S 1.6 cooled 6 melts of about 100 atoms (starting temperature 3700 to 4500 K) at 81 to 99 K/ps, with its pressure corrected to DFT's, to 45% of their starting temperature, and then to 300 K in a few ps. VASP, in r²SCAN+rVV10 without spin, then relaxed each glass's atoms and volume at 0 K. Springs kept the hot anions from pairing. So fast a quench leaves more disorder than a real glass has, and the composition may really crystallise or unmix.", "cell": "Number 4 of 6. One cell's values scatter about the glass's.", "atoms_in_the_cell": {"Al": 3, "Mg": 3, "N": 17, "O": 44, "Si": 25, "Zr": 6}, "structure": {"method": "A learned potential's quench, last relaxed in r²SCAN+rVV10 by our DFT code.", "cubic_cell_side_angstrom": 10.7, "positions_angstrom": {"Al": [[1.23, 7.68, 2.35], [4.76, 3.41, 4.65], [8.53, 7.74, 8.82]], "Mg": [[2.88, 9.73, 4.27], [8.26, 9.61, 6.46], [5.17, 0.71, 4.78]], "N": [[5.95, 9.5, 10.57], [9.08, 2.16, 1.68], [6.38, 4.49, 2.07], [0.83, 8.53, 4.1], [6.52, 4.48, 4.96], [9.56, 3.45, 8.95], [6.3, 1.9, 0.7], [5.24, 2.25, 3.31], [7.67, 6.53, 2.85], [10.09, 10.43, 2.67], [8.97, 4.44, 3.39], [7.99, 0.43, 9.38], [7.32, 10.53, 2.67], [9.72, 9.12, 8.2], [10.45, 6.59, 1.89], [1.56, 2.91, 7.81], [3.84, 8.86, 8.19]], "O": [[10.52, 0.97, 8.68], [7.1, 8.71, 8.17], [3.63, 0.6, 0.96], [10.59, 5.78, 9.81], [5.28, 5.76, 7.14], [6.84, 3.08, 8.88], [6.16, 6.63, 0.23], [2.79, 6.98, 2.8], [2.12, 0.78, 3.9], [1.51, 8.04, 9.15], [3.59, 7.92, 5.2], [10.29, 10.68, 5.42], [10.69, 5.08, 7.13], [6.23, 7.31, 5.35], [10.28, 2.49, 6.4], [3.77, 7.91, 0.08], [0.52, 3.01, 3.7], [2.57, 2.78, 2.12], [2.88, 3.23, 4.7], [8.58, 6.13, 8.19], [9.85, 6.52, 4.65], [10.07, 10.1, 0.03], [8.75, 8.94, 4.57], [3.49, 6.21, 8.99], [1.41, 9.1, 1.4], [4.75, 10.03, 3.5], [0.56, 7.65, 6.69], [8.96, 1.8, 4.11], [5.21, 2.31, 6.01], [1.65, 6.06, 4.86], [8.86, 7.66, 10.53], [5.57, 8.33, 2.05], [8.45, 5.25, 0.53], [4.14, 3.6, 8.44], [8.14, 1.0, 6.49], [2.63, 2.67, 10.29], [3.34, 1.0, 8.4], [6.41, 9.85, 5.53], [1.07, 1.03, 0.92], [2.87, 5.04, 6.75], [4.32, 5.51, 4.58], [3.82, 10.37, 6.11], [5.77, 0.11, 8.03], [1.53, 10.01, 7.42]], "Si": [[9.45, 1.35, 5.63], [2.52, 1.73, 0.89], [2.91, 2.54, 8.72], [10.2, 9.61, 4.14], [2.07, 2.31, 3.59], [3.14, 6.63, 4.32], [9.58, 10.5, 9.26], [9.7, 6.38, 0.33], [5.71, 5.8, 5.56], [0.67, 8.71, 7.9], [5.89, 2.88, 1.95], [3.13, 7.77, 9.29], [9.69, 2.97, 3.05], [9.39, 6.11, 3.14], [7.29, 4.84, 3.52], [3.11, 10.32, 7.61], [5.35, 8.05, 0.48], [0.51, 7.22, 5.16], [0.39, 10.31, 1.26], [7.11, 5.83, 1.27], [6.65, 10.03, 9.17], [10.65, 2.48, 8.12], [8.7, 0.72, 2.53], [3.95, 5.13, 7.9], [9.8, 5.1, 8.5]], "Zr": [[5.41, 0.04, 1.61], [1.32, 4.08, 6.1], [6.76, 8.82, 3.66], [6.48, 1.88, 7.45], [8.05, 2.37, 10.31], [5.1, 8.69, 6.55]]}}, "density": {"method": "The volume that VASP's r²SCAN+rVV10 gave after the learned potential's quench.", "known_error": "It was 4% from the measured density (root mean square) in 45 oxide glasses and dense films.", "g_per_cm3": 3.18}, "thermal_conductivity": {"method": "Calculated by the harmonic theory of Allen and Feldman, in r²SCAN+rVV10 without spin, by our plane-wave PAW DFT code. That relaxed the cell's atoms again at its volume, to 0.003 eV/Å, and found its force constants by perturbation theory, at 500 eV and Γ. They were interpolated to 4×4×4 wavevectors, with the long-ranged forces of the Born charges. A mode's diffusivity sums its couplings to the others by the heat flux, and we gave that sum's delta function a Gaussian's standard deviation of 1.5 meV, which is four spacings of the lower half of the modes. The modes have Bose–Einstein statistics, and the structure is frozen at every temperature. Anharmonicity, the long free paths of sound waves, any electrons' heat and a film's interfaces are left out.", "known_error": "It usually reads low, and it failed its check on films. For about 55 bulk oxide glasses at room temperature, it gave a median 0.8 of the measured value, and 0.65 to 1.1 for eight in ten. About a quarter of those were measured as diffusivities, which we multiplied by our own heat capacities. For 19 oxide and nitride films the median was 0.8 too, but that range was 0.5 to 1.6, and it predicted the changes between one laboratory's films no better than assuming none. In–Zn and In–Ga–Zn oxides read 0.45 to 0.75, and no oxide of Hf or Zr could be checked. Other temperatures are nearly unchecked, and the cold values can be much lower still, as Si₃N₄'s was at 100 K.", "at_300_k_w_per_m_k": 0.886, "along_x_y_and_z_at_300_k_w_per_m_k": [0.82, 0.943, 0.896], "by_temperature_w_per_m_k": {"100 K": 0.409, "150 K": 0.591, "200 K": 0.721, "250 K": 0.815, "300 K": 0.886, "400 K": 0.983, "500 K": 1.04, "600 K": 1.08}}, "dielectric_response": {"method": "Perturbation theory in r²SCAN+rVV10 by our DFT code, on a shifted 2×2×2 mesh, with the ions' part from the harmonic modes at Γ. One soft mode can dominate that part in a cell.", "known_error": "These weren't themselves checked against measurements. In 356 oxide cells both constants were a median 2% above those of a method in VASP, whose static constant erred by about 25% against measured oxides. That one was 1.6 to 1.8 times too high for five of nine films with much La or Zr, and only 0.4 to 0.6 of the four highest measured constants, those of Nb₂O₅, SrTa₂O₆, LaLuO₃ and a bismuth borate.", "electronic_dielectric_constant": 3.22, "static_dielectric_constant": 8.82, "mean_born_charges_e": {"Al": 2.86, "Mg": 2.1, "N": -2.26, "O": -1.92, "Si": 3.22, "Zr": 4.57}}, "run_times": ["r²SCAN+rVV10 relaxation, perturbation theory with a field and Allen–Feldman sums in our DFT code (98 atoms): 397 s on 16 vCPUs (AMD EPYC)."]}